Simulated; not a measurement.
{"formula": "MoOCl3", "space_group": "P2_1/c", "property": "lattice thermal conductivity", "of": {"temperature_K": 300}, "method": {"name": "the phonons' Boltzmann equation with three-phonon, four-phonon and isotope scattering but none by spins, and wave-like tunnelling between branches, on forces from r²SCAN+U+rVV10", "program": "The DFT code, phono3py 4.13 and FourPhonon 1.3, with our own scripts for the force constants", "known_error": "Our test against measurement left out runs that failed such a check."}, "notes": ["The forces are those of the antiferromagnetic state that was calculated, at 0 K. Heat that the spins carry is left out, and so is their scattering of phonons. That scattering would lower the lattice's part, above all where the spins are disordered. In our test at 300 K, MnF₂, MnO and MnTe, and NiO and Fe₂O₃ with a U, came out at 0.7 to 1.4 times their measured conductivities, but Cr₂O₃ at 3.4 times.", "An element's sites are numbered in the order in which the structure lists them.", "Wavevectors q are in the reciprocal axes of the conventional cell.", "The remaining notes are on the crystal's structure and ground state.", "A real form can lie above another if it is made at high pressure or temperature. DFT can also misrank two forms, as r²SCAN puts rutile above anatase, and hcp Co above bcc.", "r²SCAN+U+rVV10 can choose the wrong magnetic order, or give one to a crystal that really has none.", "A U can give moments to a compound with one d electron that really has none, as it does the metal SrVO₃, and VO₂, whose ions really pair."], "caution": "Some of these results are doubtful; see the notes after them.", "values": {"conductivity_W_per_m_K": null}, "structure": {"cell": {"a": 5.664, "b": 13.389, "c": 6.04, "beta": 92.32}, "sites": [["Mo", "4e", 0.0132, 0.1585, 0.3077], ["O", "4e", 0.1795, 0.5767, 0.1056], ["Cl", "4e", 0.1917, 0.6908, 0.5557], ["Cl", "4e", 0.2739, 0.1829, 0.6162], ["Cl", "4e", 0.289, 0.0622, 0.1413]], "relaxed_in": "r²SCAN+U+rVV10 (U = 2.7 eV on Mo)", "starting_structure": "a measured one from the Crystallography Open Database"}, "ground_state": {"method": "r²SCAN+U+rVV10", "program": "dft", "energy_above_hull_meV_per_atom": 27, "magnetic_order": "antiferromagnetic", "kind_of_order_is_decided_in_this_method": false}, "notes_on_the_results": {"notes": ["The conductivity isn't settled, since much of the heat would pass by tunnelling between modes, which this method overestimates in a crystal of weakly bound layers, chains or molecules.", "The solution itself came to 0.65 W/(m K), as a mean over directions. That and the figures below may be far off, and count as no values. The force constants were fitted to the forces in 70 randomly displaced supercells, with Born charges found by perturbation theory with PBEsol+U, on the crystal as relaxed in that, with a U of 4.38 eV on Mo.", "By direction, the solution came to 0.53 W/(m K) along a, 0.55 along b and 0.86 along c. The lowest isn't settled, since much of it is tunnelling between modes, which this method overestimates across weakly bound layers or chains. The middle principal value, 0.55, may be too high, since 29% of it is tunnelling between modes, which this method overestimates across weakly bound chains or molecules.", "The heat capacity is 1.57 MJ/(m³ K). In displacements as large as classical thermal motion's, the cubic forces are 16% of the harmonic ones. The strongest bonds set that figure, which says little of a loosely held atom. Over all the modes, most of which carry little heat, the phonons' widths are on average 5.8% of their frequencies, and would be 3.5% without four-phonon scattering. Four-phonon collisions make 22% of the scattering of those that carry the heat.", "Half of the heat is carried by phonons below 31 cm⁻¹, and nine tenths below 105, in a spectrum that reaches 1052 and whose widest gap runs from 409 to 1038. Half is carried by free paths of over 6.9 nm, in modes that hold 1.8% of the heat capacity. Half is carried by phonons that are faster than 1.6 km/s, and half by those that live longer than 4.1 ps. These medians follow whichever modes still carry the heat, so more scattering can raise them.", "By frequency, in steps of 25 cm⁻¹ from zero, the shares of the heat are 33, 49, 5, 3, 2, 1, 2, 0, 0 and 0%, with 5% above 250. By branch, counted from the lowest at each wavevector, the first 6 carry 19, 20, 19, 13, 8 and 3%, and the other 54 together 17%.", "These are the 8 modes with the largest shares of the heat on this mesh of 405 wavevectors, each with its number of equivalent wavevectors, its frequency, speed and lifetime, and their joint share: branch 4 at q = (0, 1/5, 1/9), ×4, 25 cm⁻¹, 3.2 km/s, 8.8 ps, 2.6%; branch 3 at q = (0, 1/5, 0), ×2, 15 cm⁻¹, 2.8 km/s, 16 ps, 1.6%; branch 3 at q = (1/9, 1/5, 0), ×4, 19 cm⁻¹, 2.2 km/s, 9.5 ps, 1.5%; branch 3 at q = (1/9, 0, 0), ×2, 18 cm⁻¹, 2.6 km/s, 11 ps, 1.4%; branch 4 at q = (1/9, 1/5, −1/9), ×4, 28 cm⁻¹, 2.8 km/s, 6.3 ps, 1.4%; branch 2 at q = (1/9, 1/5, 0), ×4, 15 cm⁻¹, 2.0 km/s, 11 ps, 1.3%; branch 3 at q = (1/9, 1/5, 1/9), ×4, 27 cm⁻¹, 2.6 km/s, 7.2 ps, 1.3%; branch 2 at q = (0, 1/5, 1/9), ×4, 14 cm⁻¹, 1.8 km/s, 12 ps, 1.1%. The modes nearest Γ also stand for the longer waves that the mesh misses, so their shares, and those of the lowest frequencies, depend on the mesh. The four-phonon rates are sampled at random, so the lifetime and share of a mode that is scattered mostly that way can be far off.", "It would be 29% higher without four-phonon scattering, 2% higher with one isotope of each element, and 3% lower by relaxation times, which treat every collision as resisting the flow. Tunnelling between modes gives 23% of it, or 0.15 W/(m K), which is left out of the shares of the heat above. Our own correction for the longest sound waves, which phono3py's mesh samples poorly, gives 7% of the conductivity. In grains of 100 nm, whose walls scatter every phonon, it is 0.60 W/(m K), or 92% as much. That includes 0.15 W/(m K) of tunnelling, which was calculated again with the walls' scattering added to the modes' widths. Of the heat in those grains, tunnelling aside, half is carried below 33 cm⁻¹ and nine tenths below 115, and the lowest three branches carry 57%. Tunnelling isn't calculated again for the mean values without four-phonon scattering and with one isotope of each element, but is held at 0.15 W/(m K).", "By the fitted force constants, the lowest optical mode at Γ is 20 cm⁻¹, with 49% of its kinetic energy on Cl (17% on Cl1 and 17% on Cl2) and 45% on Mo; and the lowest mode of the waves that double the cell, at q = (0, 1/2, 0), is 12 cm⁻¹, with 49% of its kinetic energy on Cl (17% on Cl2 and 16% on Cl1) and 44% on Mo. Under 40 cm⁻¹ the fit can be off by tens of cm⁻¹, and can hide a weak instability. A mode can be low because its atoms are heavy, so these shares needn't show which atom is held most loosely.", "At 300 K its phonons are strongly damped. Heat then also shifts their frequencies, which is left out, and can change the value by a third or more. The widths and the four-phonon share may be too high, and the conductivity too low, since the crystal has stiff bonds, with phonons up to 1052 cm⁻¹, and where such bonds swing, as in a molecular ion, this method can overstate four-phonon scattering.", "A separate calculation of its harmonic spectrum, by frozen waves, found no imaginary mode at its own wavevectors.", "The remaining notes are on the crystal's structure and ground state.", "The crystal lies 27 meV per atom above another structure of this formula, one from our own calculations in space group P-42_1m.", "The magnetic order is undecided, since the lowest states are too close to rank with confidence.", "The gap depends on the order: in r²SCAN+U+rVV10 and on the same k-points, another state, with a net moment of 1.0 μB per formula unit, has a gap that is 0.06 eV narrower.", "The gap in r²SCAN+U+rVV10 may be too narrow, but a U on Mo or W can also open a gap in a crystal that is really a metal."]}, "run_times": {"this_property": ["Drawing of randomly displaced supercells: 2 s on 4 vCPUs (Intel Xeon).", "r²SCAN+U+rVV10 single point, 74 runs (spin-polarised): from 12 s (60 atoms, 2 k-points) to 1.7 min (100 atoms, 6 k-points) on 16 vCPUs (AMD EPYC), summing to 36 min.", "PBEsol+U single point, 4 runs (20 atoms, spin-polarised): from 15 s (12 k-points, light settings) to 26 s (24 k-points) on 4 vCPUs (AMD EPYC), summing to 83 s.", "PBEsol+U search for the lowest filling of the orbitals, 2 runs (20 atoms, spin-polarised, light settings): 13 s (8 k-points) and 17 s (9 k-points) on 4 vCPUs (AMD EPYC).", "PBEsol+U relaxation, 3 runs (20 atoms, spin-polarised): from 13 s (16 k-points, 2 steps) to 43 s (24 k-points, 14 steps) on 16 vCPUs (AMD EPYC), summing to 85 s.", "PBEsol+U single point with band energies, 2 runs (20 atoms, 72 k-points, spin-polarised): 29 s (bands at 31 k-points) and 45 s (bands at 65 k-points) on 16 vCPUs (AMD EPYC).", "PBEsol+U DFPT permittivity and Born charges with their ground state (20 atoms, 30 k-points, further k-points of its own for the field's response, spin-polarised): 2.2 min on 16 vCPUs (AMD EPYC).", "phono3py and FourPhonon, phonon Boltzmann transport with three-phonon scattering and randomly sampled four-phonon processes, after a fit of force constants to given forces (20 atoms, 405 three-phonon q-points): 6.9 min on 16 vCPUs (Intel Xeon).", "Together these used 13 vCPU-hours."]}}